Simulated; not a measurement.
{"formula": "Y2Ag3BiS6", "space_group": "C2/m", "property": "infrared spectrum", "method": {"name": "r²SCAN, from the harmonic vibrations at Γ and the Born charges", "program": "dft", "known_error": "In our tests of r²SCAN on 200 measured infrared and Raman lines of 41 crystals, half of the frequencies were within 1.6% and nine in ten within 7%, soft ones worst, but no intensity was compared with a measurement."}, "notes": ["By symmetry, the optical modes are 10Ag + 5Bg, seen in Raman spectra alone; and 6Au + 12Bu, seen in infrared spectra alone.", "Only a few kinds of bond are examined in naming a mode's motion, so it may also stretch others.", "The lines are at their harmonic, transverse frequencies. Stability away from Γ wasn't calculated. Intensities are areas, averaged over directions and for a mole of the formula as it's written. A relative one has the largest as 100, and is null where symmetry forbids the line. Brackets give the direction of the field that is absorbed. Only the main shares of the kinetic energy are given.", "The values leave out spin–orbit coupling.", "The remaining notes are on the crystal's structure and ground state.", "r²SCAN puts Cu's and Ag's filled d levels too high, so such a compound's gap is typically 0.6 to 1.1 eV too narrow, and can close.", "With spin–orbit coupling a gap in r²SCAN is usually too narrow, so it needn't be nearer the real one than the gap without."], "caution": "Some of these results are doubtful; see the notes after them.", "structure": {"cell": {"a": 17.015, "b": 4.011, "c": 7.764, "beta": 100.13}, "sites": [["Ag", "2a", 0, 0, 0], ["Ag", "4i", 0.3302, 0, 0.6794], ["Y", "4i", 0.3328, 0, 0.1698], ["Bi", "2c", 0, 0, 0.5], ["S", "4i", 0.1672, 0, 0.5866], ["S", "4i", 0.1691, 0, 0.0744], ["S", "4i", 0.4981, 0, 0.2437]], "relaxed_in": "r²SCAN", "starting_structure": "a calculated one from the Alexandria database"}, "values": {"infrared_active_lines": 18, "strongest_line_cm-1": 152, "its_intensity_km_per_mol": 1659, "total_intensity_km_per_mol": 6521, "highest_polar_longitudinal_frequency_cm-1": 288, "lines": [{"frequency_cm-1": 32, "symmetry": "Bu (⊥ b)", "relative_intensity": 0, "raman_active": false, "kinetic_energy": "Ag 69%, Bi 21%"}, {"frequency_cm-1": 36, "symmetry": "Bg", "relative_intensity": null, "raman_active": true, "kinetic_energy": "Ag 97%"}, {"frequency_cm-1": 37, "symmetry": "Au (∥ b)", "relative_intensity": 0, "raman_active": false, "kinetic_energy": "Ag 80%, Bi 17%"}, {"frequency_cm-1": 39, "symmetry": "Ag", "relative_intensity": null, "raman_active": true, "kinetic_energy": "Ag 82%"}, {"frequency_cm-1": 39, "symmetry": "Bu (⊥ b)", "relative_intensity": 0, "raman_active": false, "kinetic_energy": "Ag 68%, Bi 16%"}, {"frequency_cm-1": 53, "symmetry": "Ag", "relative_intensity": null, "raman_active": true, "kinetic_energy": "Ag 85%"}, {"frequency_cm-1": 54, "symmetry": "Au (∥ b)", "relative_intensity": 11, "raman_active": false, "kinetic_energy": "Y 39%, Ag 29%, S 20%"}, {"frequency_cm-1": 54, "symmetry": "Bu (⊥ b)", "relative_intensity": 7, "raman_active": false, "kinetic_energy": "Ag 69%", "motion": "stretches Ag–S"}, {"frequency_cm-1": 60, "symmetry": "Au (∥ b)", "relative_intensity": 6, "raman_active": false, "kinetic_energy": "Ag 50%, Bi 47%"}, {"frequency_cm-1": 66, "symmetry": "Bu (⊥ b)", "relative_intensity": 10, "raman_active": false, "kinetic_energy": "Ag 61%, S 19%, Y 18%", "motion": "stretches Ag–S"}, {"frequency_cm-1": 82, "symmetry": "Bu (⊥ b)", "relative_intensity": 3, "raman_active": false, "kinetic_energy": "Ag 47%, Bi 38%"}, {"frequency_cm-1": 86, "symmetry": "Ag", "relative_intensity": null, "raman_active": true, "kinetic_energy": "Y 49%, Ag 30%, S 20%"}, {"frequency_cm-1": 88, "symmetry": "Bg", "relative_intensity": null, "raman_active": true, "kinetic_energy": "Y 77%, S 21%"}, {"frequency_cm-1": 110, "symmetry": "Bu (⊥ b)", "relative_intensity": 14, "raman_active": false, "kinetic_energy": "Bi 49%, S 24%, Y 15%"}, {"frequency_cm-1": 135, "symmetry": "Au (∥ b)", "relative_intensity": 80, "raman_active": false, "kinetic_energy": "S 84%", "motion": "stretches Ag–S"}, {"frequency_cm-1": 145, "symmetry": "Ag", "relative_intensity": null, "raman_active": true, "kinetic_energy": "Y 64%, S 34%"}, {"frequency_cm-1": 152, "symmetry": "Bu (⊥ b)", "relative_intensity": 100, "raman_active": false, "kinetic_energy": "S 74%, Y 25%"}, {"frequency_cm-1": 168, "symmetry": "Bu (⊥ b)", "relative_intensity": 20, "raman_active": false, "kinetic_energy": "S 83%"}, {"frequency_cm-1": 185, "symmetry": "Au (∥ b)", "relative_intensity": 45, "raman_active": false, "kinetic_energy": "S 77%, Y 23%", "motion": "stretches Y–S"}, {"frequency_cm-1": 191, "symmetry": "Bg", "relative_intensity": null, "raman_active": true, "kinetic_energy": "S 88%", "motion": "stretches Y–S and Ag–S"}, {"frequency_cm-1": 196, "symmetry": "Au (∥ b)", "relative_intensity": 15, "raman_active": false, "kinetic_energy": "S 92%", "motion": "stretches Y–S and Ag–S"}, {"frequency_cm-1": 200, "symmetry": "Ag", "relative_intensity": null, "raman_active": true, "kinetic_energy": "S 93%", "motion": "stretches Y–S and Ag–S"}, {"frequency_cm-1": 205, "symmetry": "Bg", "relative_intensity": null, "raman_active": true, "kinetic_energy": "S 100%", "motion": "stretches Ag–S"}, {"frequency_cm-1": 205, "symmetry": "Bu (⊥ b)", "relative_intensity": 24, "raman_active": false, "kinetic_energy": "S 74%, Y 21%", "motion": "stretches Y–S and Ag–S"}, {"frequency_cm-1": 207, "symmetry": "Bg", "relative_intensity": null, "raman_active": true, "kinetic_energy": "S 90%", "motion": "stretches Y–S and Ag–S"}, {"frequency_cm-1": 208, "symmetry": "Ag", "relative_intensity": null, "raman_active": true, "kinetic_energy": "S 88%", "motion": "stretches Y–S and Ag–S"}, {"frequency_cm-1": 223, "symmetry": "Ag", "relative_intensity": null, "raman_active": true, "kinetic_energy": "S 66%, Y 34%", "motion": "stretches Y–S"}, {"frequency_cm-1": 226, "symmetry": "Bu (⊥ b)", "relative_intensity": 55, "raman_active": false, "kinetic_energy": "S 57%, Y 39%", "motion": "stretches Y–S"}, {"frequency_cm-1": 241, "symmetry": "Bu (⊥ b)", "relative_intensity": 0, "raman_active": false, "kinetic_energy": "S 99%", "motion": "stretches Ag–S and Y–S"}, {"frequency_cm-1": 253, "symmetry": "Ag", "relative_intensity": null, "raman_active": true, "kinetic_energy": "S 99%", "motion": "stretches Ag–S"}, {"frequency_cm-1": 260, "symmetry": "Ag", "relative_intensity": null, "raman_active": true, "kinetic_energy": "S 95%", "motion": "stretches Ag–S"}, {"frequency_cm-1": 271, "symmetry": "Ag", "relative_intensity": null, "raman_active": true, "kinetic_energy": "S 97%", "motion": "stretches Ag–S and Y–S"}, {"frequency_cm-1": 276, "symmetry": "Bu (⊥ b)", "relative_intensity": 1, "raman_active": false, "kinetic_energy": "S 96%", "motion": "stretches Ag–S and Y–S"}]}, "ground_state": {"method": "r²SCAN", "program": "dft", "energy_above_hull_meV_per_atom": 29, "magnetic_order": "none"}, "notes_on_the_results": {"notes": ["The second strongest line, at 135 cm⁻¹, is 80% as strong as the strongest, so a small error could make them change places.", "The Born charges, as means over directions and each element's atoms, are 1.57 for Ag, 3.79 for Y, 5.31 for Bi and −2.93 for S. A line's dipole needn't follow from the mean Born charges, since their principal values run from 1.37 to 1.98 for Ag, from 2.68 to 4.48 for Y, from 3.58 to 6.50 for Bi and from −3.94 to −2.17 for S."]}, "run_times": {"this_property": ["r²SCAN DFPT Γ-point phonons, permittivity and Born charges with their ground state (12 atoms, 60 k-points, further k-points of its own for the field's response): 3.8 min on 16 vCPUs (Intel Xeon)."]}}